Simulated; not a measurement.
{"formula": "RhIrZn6", "space_group": "Pmm2", "property": "orbital make-up of the electronic states", "method": {"name": "r²SCAN, with Löwdin's projections of the states", "program": "our DFT code", "known_error": "In our tests on 61 crystals, our DFT code and VASP agreed within 0.05 eV on a centre and 1 point on a share nine times in ten, but another choice of orbitals often changes a share by 10 to 60% of itself, and typically moves a centre by 0.1 eV, or by 0.3 for an early metal's d and 0.7 for a metal's p."}, "notes": ["Our DFT code projects the states on free atoms' orbitals, made orthogonal by Löwdin's method, and our own script averages over energy, so counts and shares are approximate.", "A shell's centre is the mean energy of the middle 80% of its filled states, over all its element's atoms, and its marks are the means around their 10% and 90% points. Its count includes its share of the bonds, so a formally empty shell has one too.", "In our tests against measurement (in arXiv:1505.05245 and arXiv:2007.11150), r²SCAN put the d states of Zn and Cd 1.6 to 3.2 eV too high.", "Energies are from the Fermi level, and states are counted down to −12 eV, or −17 for Zn 3d. A shell may have gaps between its marks, so its centre is a mean and needn't be a level. Weight in a distant band can pull a mark far out, and the centre too.", "Densities of states are of both spins, and are converged to about 5%, except beside narrow peaks and in dips. Those at the Fermi level are averaged over about 0.1 eV, so beside a steep edge they take in its tail.", "These states are calculated without spin–orbit coupling, which would split Ir 5d."], "caution": "Some of these results are doubtful; see the notes after them.", "values": {"filled_shells": {"Rh 4d": {"electrons_per_atom": 8.9, "centre_eV": -2.5, "lower_mark_eV": -5.1, "upper_mark_eV": -1.3}, "Ir 5d": {"electrons_per_atom": 8.6, "centre_eV": -2.77, "lower_mark_eV": -5.8, "upper_mark_eV": -1.3}, "Zn 3d": {"electrons_per_atom": 10.0, "centre_eV": -7.64, "lower_mark_eV": -8.3, "upper_mark_eV": -7.0}}, "states_at_the_fermi_level_per_eV_per_atom": 0.35, "mean_states_per_eV_per_atom_in_ranges_from_the_fermi_level": {"−1.5 to 0 eV": 0.34, "−0.3 to 0 eV": 0.35, "0 to 0.3 eV": 0.34, "0 to 1.5 eV": 0.29}, "shares_at_the_fermi_level_percent": {"Ir 5d": 20, "Rh 4d": 19, "Zn 3d": 2, "the rest": 60}, "states_at_the_fermi_level_per_eV_per_atom_of_its_element": {"Rh 4d": 0.52, "Ir 5d": 0.55, "Zn 3d": 0.009}}, "structure": {"cell": {"a": 4.271, "b": 5.272, "c": 4.821}, "sites": [["Rh", "1a", 0, 0, 0], ["Ir", "1d", 0.5, 0.5, 0.3338], ["Zn", "1b", 0, 0.5, 0.0263], ["Zn", "1c", 0.5, 0, 0.3099], ["Zn", "2g", 0, 0.2449, 0.5098], ["Zn", "2h", 0.5, 0.2548, 0.828]], "relaxed_in": "r²SCAN", "starting_structure": "a calculated one from the Open Quantum Materials Database"}, "ground_state": {"method": "r²SCAN", "program": "our DFT code", "energy_above_hull_meV_per_atom": 17, "magnetic_order": "none"}, "notes_on_the_results": {"notes": ["Within 1.5 eV of the Fermi level the density of states, per eV and atom and averaged over about 0.1 eV, is highest (0.70) at the lower end of that range. Within 1.5 eV of the Fermi level it is lowest (0.25) at the upper end of that range.", "The rest of the states lies in shells that aren't named, such as most elements' outer s, or in no orbital, as between the atoms. At the Fermi level it is so large that the named shells are a poor description. Most metals' empty p shells aren't projected on, so their neighbours' counts and shares take in part of that weight."]}, "run_times": {"this_property": ["Our DFT code, r²SCAN single point with density of states (8 atoms, 448 k-points, 2,730-point k-mesh for the density of states): 39 s on 16 vCPUs (AMD EPYC)."]}}